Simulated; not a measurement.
{"series": "Scattering at the faces of TiSi2 (C54), with about 16 O atoms on each nm², laid at random and annealed", "what_changes": "the face", "about": "These values are gathered from the members' own records, and the series may have further members that aren't given here. A pair of members is compared in the methods that have both. The methods disagree on it if two put it in opposite orders, each by more than any stated margin, and it's otherwise too close to tell if one is within that margin. Signs are counted likewise. A percentage is null where the mean size is within the margin. Agreement between methods doesn't show that they're right.", "quantities": [{"quantity": "drift_lost", "methods_and_checks": ["Plane-wave PAW DFT in the DFT code gave the probabilities with which the face reflects each Bloch state at the Fermi level of a half-infinite crystal into each other one. Boltzmann's equation then gave what that costs a current along the face, with the crystal's own band velocities and one mean free path for all states. Nothing is fitted. Structures were relaxed in r²SCAN (with rVV10 under a sheet), in cells about 1 nm wide, but for steps and ordered layers. A learned potential first relaxed any defects and roughness, and annealed or melted any cover that was laid at random, which may have ordered. All methods share those structures. Faces and their endings were chosen by their geometry, and not by their energies. drift_lost is 0 for a face that keeps every electron's velocity along it, and 1 for a diffuse one, and it passes 1 where electrons are turned back. One minus it is the specularity that gives a thick film the same resistivity under Fuchs' boundary condition on this crystal's own Fermi surface. That isn't the one that the free-electron formula would fit, nor the share that keeps its wavevector. The added resistivity times the thickness is for one such face on a film that is much thicker than the mean free path, and doesn't depend on that path. Both are means over the current's directions in the face, unless one is named. A point defect's cross-section is the rise in drift_lost over the flat bare face's, times the area for each defect. The atoms are frozen. Left out are roughness on scales beyond the cell, any conduction by surface states or by a covering layer itself, collisions while an electron lingers at the face, and a thin film's own quantised bands. This method missed its lab check. The main method differed from 14 measured rises in resistivity of thin single-crystal films, of 6 elemental metals, by a factor of 1.8 on average (all too low), with a guessed roughness or cover and the other face diffuse. In the one magnet it was over fourfold too low. It differed from 12 measured effects of covering or roughening a face by a factor of 2.0 on average, and on differences between one metal's covers did hardly better than predicting none. Nearly all of those measurements are from one laboratory. No compound has a firm check. Earlier calculations of scattering at faces missed too. For adsorbates in eight small cells, a cutoff of 570 eV, a thicker slab and a denser self-consistent mesh each moved drift_lost by at most 1.5%, four times the summed k-points by at most 3% (but one bare face's by 7%), and a deeper and finer relaxation by at most 6%. Cells 1.5 times as wide moved it by at most 3% for four rough faces and by +13% for an oxidised one, and raised four lone adsorbates' cross-sections by 0 to 23%. A smearing of 0.2 eV can itself change a face's reflections. Quantum wave packets, in tight-binding models fitted to DFT, were run on wide unrelaxed films 4 to 10 nm thick, with a lifetime of 15 fs. Their rise over the bulk's resistivity was the following multiple of this model's for the same finite film: 1.07 to 1.4 for rough Cu(111) and Cu(100), 1.4 to 1.6 for rough Rh(111), 1.6 to 2.4 for rough Mo(100), 0.8 to 0.9 for flat Cu(111), 1.2 to 1.3 for flat Rh(111), and 1.6 to 1.9 for flat Mo(100). On flat Cu(100) they gave a rise of 2 to 4%, where this model gives under 0.5%."], "members": [{"member": "TiSi2(001)", "note": "In this cell the flat bare face is reconstructed, with its outermost atoms 0.16 Å rms off the crystal's period. It may differ in another cell or when warm. Its two samples' drift_lost differs by 0.08.", "r²SCAN": 0.709, "PBEsol": 0.713, "LAK": 0.714}, {"member": "TiSi2(010), ending in Si that lies 0.72 Å above the next layer, of Ti", "note": "In this cell the flat bare face is reconstructed, with 4 of its atoms over 0.8 Å from any of the crystal's sites. It may differ in another cell or when warm. Its two samples' drift_lost differs by 0.12. Its own record has a further doubt.", "r²SCAN": 0.776, "PBEsol": 0.769, "LAK": 0.788}], "agreement": {"margin": 0.02, "all methods": {"on_each_member's_sign": {"agree": 2, "disagree": 0}, "on_each_pair's_order": {"agree": 1, "disagree": 0}}, "PBEsol against r²SCAN": {"on_each_member's_sign": {"agree": 2, "disagree": 0}, "on_each_pair's_order": {"agree": 1, "disagree": 0}, "mean_difference": -0.0015, "mean_absolute_difference_as_percent_of_the_mean_size": 0.7, "mean_absolute_difference_in_changes_between_members_as_percent_of_their_mean_size": 16.4}, "LAK against r²SCAN": {"on_each_member's_sign": {"agree": 2, "disagree": 0}, "on_each_pair's_order": {"agree": 1, "disagree": 0}, "mean_difference": 0.0085, "mean_absolute_difference_as_percent_of_the_mean_size": 1.1, "mean_absolute_difference_in_changes_between_members_as_percent_of_their_mean_size": 10.4}}}, {"quantity": "one face's added resistivity times the film's thickness, in µΩ cm nm", "methods_and_checks": ["Plane-wave PAW DFT in the DFT code gave the probabilities with which the face reflects each Bloch state at the Fermi level of a half-infinite crystal into each other one. Boltzmann's equation then gave what that costs a current along the face, with the crystal's own band velocities and one mean free path for all states. Nothing is fitted. Structures were relaxed in r²SCAN (with rVV10 under a sheet), in cells about 1 nm wide, but for steps and ordered layers. A learned potential first relaxed any defects and roughness, and annealed or melted any cover that was laid at random, which may have ordered. All methods share those structures. Faces and their endings were chosen by their geometry, and not by their energies. drift_lost is 0 for a face that keeps every electron's velocity along it, and 1 for a diffuse one, and it passes 1 where electrons are turned back. One minus it is the specularity that gives a thick film the same resistivity under Fuchs' boundary condition on this crystal's own Fermi surface. That isn't the one that the free-electron formula would fit, nor the share that keeps its wavevector. The added resistivity times the thickness is for one such face on a film that is much thicker than the mean free path, and doesn't depend on that path. Both are means over the current's directions in the face, unless one is named. A point defect's cross-section is the rise in drift_lost over the flat bare face's, times the area for each defect. The atoms are frozen. Left out are roughness on scales beyond the cell, any conduction by surface states or by a covering layer itself, collisions while an electron lingers at the face, and a thin film's own quantised bands. This method missed its lab check. The main method differed from 14 measured rises in resistivity of thin single-crystal films, of 6 elemental metals, by a factor of 1.8 on average (all too low), with a guessed roughness or cover and the other face diffuse. In the one magnet it was over fourfold too low. It differed from 12 measured effects of covering or roughening a face by a factor of 2.0 on average, and on differences between one metal's covers did hardly better than predicting none. Nearly all of those measurements are from one laboratory. No compound has a firm check. Earlier calculations of scattering at faces missed too. For adsorbates in eight small cells, a cutoff of 570 eV, a thicker slab and a denser self-consistent mesh each moved drift_lost by at most 1.5%, four times the summed k-points by at most 3% (but one bare face's by 7%), and a deeper and finer relaxation by at most 6%. Cells 1.5 times as wide moved it by at most 3% for four rough faces and by +13% for an oxidised one, and raised four lone adsorbates' cross-sections by 0 to 23%. A smearing of 0.2 eV can itself change a face's reflections. Quantum wave packets, in tight-binding models fitted to DFT, were run on wide unrelaxed films 4 to 10 nm thick, with a lifetime of 15 fs. Their rise over the bulk's resistivity was the following multiple of this model's for the same finite film: 1.07 to 1.4 for rough Cu(111) and Cu(100), 1.4 to 1.6 for rough Rh(111), 1.6 to 2.4 for rough Mo(100), 0.8 to 0.9 for flat Cu(111), 1.2 to 1.3 for flat Rh(111), and 1.6 to 1.9 for flat Mo(100). On flat Cu(100) they gave a rise of 2 to 4%, where this model gives under 0.5%."], "members": [{"member": "TiSi2(001)", "note": "In this cell the flat bare face is reconstructed, with its outermost atoms 0.16 Å rms off the crystal's period. It may differ in another cell or when warm. Its two samples' drift_lost differs by 0.08.", "r²SCAN": 11.65, "PBEsol": 11.75, "LAK": 11.68}, {"member": "TiSi2(010), ending in Si that lies 0.72 Å above the next layer, of Ti", "note": "In this cell the flat bare face is reconstructed, with 4 of its atoms over 0.8 Å from any of the crystal's sites. It may differ in another cell or when warm. Its two samples' drift_lost differs by 0.12. Its own record has a further doubt.", "r²SCAN": 15.02, "PBEsol": 14.91, "LAK": 15.26}], "agreement": {"margin": 0.3, "all methods": {"on_each_member's_sign": {"agree": 2, "disagree": 0}, "on_each_pair's_order": {"agree": 1, "disagree": 0}}, "PBEsol against r²SCAN": {"on_each_member's_sign": {"agree": 2, "disagree": 0}, "on_each_pair's_order": {"agree": 1, "disagree": 0}, "mean_difference": -0.005, "mean_absolute_difference_as_percent_of_the_mean_size": 0.8, "mean_absolute_difference_in_changes_between_members_as_percent_of_their_mean_size": 6.2}, "LAK against r²SCAN": {"on_each_member's_sign": {"agree": 2, "disagree": 0}, "on_each_pair's_order": {"agree": 1, "disagree": 0}, "mean_difference": 0.135, "mean_absolute_difference_as_percent_of_the_mean_size": 1.0, "mean_absolute_difference_in_changes_between_members_as_percent_of_their_mean_size": 6.2}}}]}